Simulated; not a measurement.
{"formula": "Nd2MgIrO6", "space_group": "P2_1/c", "property": "relaxed structure and formation energy", "method": {"name": "r²SCAN", "program": "our DFT code", "known_error": "On compounds of trivalent lanthanides with 4f in the core in our tests, it missed measured volumes by 1.5% and five formation enthalpies by 0.1 eV per atom on average. Its competing phases and elements may have used any of our builds. Put on one zero, their energies agreed within 0.13 meV per atom in nine of ten, but about one magnetic run in fifty ended in another state."}, "notes": ["A learned potential took the relaxation's first steps, and DFT finished it. No distortion of lower symmetry was looked for, except any that an order of spins or orbitals brings, so the crystal may be unstable against one.", "The values with spin–orbit coupling rest on a further run, with no atom moved and the spins started along c. All the others leave it out. In our tests on six compounds, our DFT code and VASP differed by 0.01 eV per atom on average in the coupling's effect on the formation energy.", "The hull is built from a list of measured and predicted phases of these elements, in the same method. Most of those were relaxed by a learned potential and then loosely by DFT, which in a few left the potential's cell as it was.", "A label such as O1 counts that element's sites, in the structure's order.", "The formation energy is relative to double hcp Nd, hcp Mg, fcc Ir and O₂ molecules.", "Our list of phases has no other structure of this formula, so none was compared.", "Nd is calculated as trivalent, with its 4f electrons held in the core, so their moment and levels are left out. Its PAW file is pslibrary's, regenerated with an added f projector that was set by agreement with VASP.", "Holding 4f in the core leaves false steps in formation energy from one lanthanide to the next. In our tests against measurement, and relative to La₂O₃, the sesquioxides in plain r²SCAN are bound too weakly by 0.4 eV for each Pr, 0.25 for Nd and 0.1 for Sm, and too strongly by up to 0.1 for Tb to Er and 0.2 for Tm. Gd's and Lu's, with 4f in the valence, are 0.15 and 0.2 too weak on that scale. The steps are smaller in alloys. The energy above the hull mostly cancels these steps. A frozen 4f shell overstates the lanthanides' contraction. In our r²SCAN tests against measured cells, insulators' volumes were typically 2% too large with Pr or Nd and 1 to 2% too small with Dy to Tm, against 0.5% too large with Y, La or Lu.", "Its gap is called direct or indirect in the zone of the magnetic cell, which is twice as large as the crystal's primitive cell and folds its bands.", "Its values with spin–orbit coupling are our DFT code's without it, plus the changes that VASP finds in r²SCAN, since our DFT code can't add it with our PAW files that hold 4f electrons in the core.", "The magnetic orders were compared without spin–orbit coupling, which is strong on Ir, and can change which is lowest.", "r²SCAN can choose the wrong magnetic order, or give one to a crystal that really has none."], "caution": "Some of these results are doubtful; see the notes after them.", "structure": {"cell": {"a": 5.465, "b": 5.721, "c": 9.516, "beta": 125.29}, "sites": [["Nd", "4e", 0.2665, 0.0611, 0.7483], ["Mg", "2a", 0, 0, 0], ["Ir", "2d", 0.5, 0, 0.5], ["O", "4e", 0.1592, 0.0251, 0.2527], ["O", "4e", 0.2504, 0.7052, 0.0511], ["O", "4e", 0.3548, 0.2088, 0.0485]], "relaxed_in": "r²SCAN", "before_relaxation": {"source": "a calculated one from the Materials Project", "space_group": "P2_1/c", "cell": {"a": 5.522, "b": 5.731, "c": 9.609, "beta": 124.96}, "sites": [["Nd", "4e", 0.2638, 0.0579, 0.7494], ["Mg", "2a", 0, 0, 0], ["Ir", "2d", 0.5, 0, 0.5], ["O", "4e", 0.1565, 0.029, 0.252], ["O", "4e", 0.2511, 0.7015, 0.0498], ["O", "4e", 0.3542, 0.205, 0.0503]]}}, "values": {"formation_energy_eV_per_atom": -2.731, "energy_above_hull_meV_per_atom": 0, "band_gap_eV": 0.29, "gap_is_direct": false, "least_direct_gap_eV": 0.31, "density_g_per_cm3": 8.22, "volume_Å3_per_atom": 12.14, "magnetic_order_without_4f_moments": "antiferromagnetic", "kind_of_order_is_decided_in_this_method": false, "net_moment_without_4f_moments_μB_per_formula_unit": 0.0, "formation_energy_with_spin_orbit_eV_per_atom": -2.741, "band_gap_with_spin_orbit_eV": 0.38, "dimensions_of_bonding": 3, "is_polar": false, "nearest_neighbours_Å": {"Ir–O": 1.99, "Mg–O": 2.04, "Nd–O": 2.37}, "neighbours": {"Nd": "8 O at 2.37 to 2.74 Å [1 more O at 3.18 Å]", "Mg": "6 O (2 at 2.04, 2 at 2.05 and 2 at 2.09 Å) [MgO₆ octahedron]", "Ir": "6 O (2 at 1.99, 2 at 2.01 and 2 at 2.06 Å) [IrO₆ octahedron]", "O1": "1 Ir at 1.99 Å, 1 Mg at 2.04 Å and 2 Nd at 2.37 and 2.45 Å", "O2": "1 Mg at 2.05 Å, 1 Ir at 2.06 Å and 3 Nd (1 at 2.38, 1 at 2.56 and 1 at 2.73 Å)", "O3": "1 Ir at 2.01 Å, 1 Mg at 2.09 Å and 3 Nd (1 at 2.40, 1 at 2.58 and 1 at 2.74 Å)"}, "shortest_distances_of_other_pairs_Å": {"Nd–Mg": 3.17, "Nd–Ir": 3.18, "Nd–Nd": 3.82, "Mg–Ir": 3.88}, "lowest_mixture_of_other_formulas": [{"formula": "Nd5Ir2O12", "space_group": "C2/m", "share_of_atoms": 0.76, "formation_energy_eV_per_atom": -2.76, "structure_is_from": "Alexandria"}, {"formula": "MgO", "space_group": "Fm-3m", "share_of_atoms": 0.2, "formation_energy_eV_per_atom": -2.973, "structure_is_from": "the Materials Project"}, {"formula": "IrO2", "space_group": "P4_2/mnm", "share_of_atoms": 0.03, "formation_energy_eV_per_atom": -0.949, "structure_is_from": "the Materials Project"}, {"formula": "Ir", "share_of_atoms": 0.01}], "energy_above_that_mixture_meV_per_atom": -10}, "notes_on_the_results": {"notes": ["Through its 8 O, Nd shares faces with 1 Mg and 1 Ir, edges with 4 Nd, 2 Mg and 2 Ir, and corners with 6 Nd, 1 Mg and 1 Ir. Through its 6 O, Mg shares faces with 2 Nd, edges with 4 Nd, and corners with 2 Nd and 6 Ir. Through its 6 O, Ir shares faces with 2 Nd, edges with 4 Nd, and corners with 2 Nd and 6 Mg.", "The relaxed crystal is itself among the listed phases, one from the Materials Project, and the Materials Project or the COD lists a sample in its space group.", "The magnetic order is undecided, since the lowest states are too close to rank with confidence.", "The gap depends on the order: in r²SCAN and on the same k-points, another state, with a net moment of 1.0 μB per formula unit, has a gap that is 0.16 eV narrower.", "In VASP's r²SCAN, the gap with spin–orbit coupling is 0.38 eV, against 0.31 eV without it. Spin–orbit coupling changes the gap by at most a third, and on average narrows the direct gaps by under a third of the least one, so the bands are taken not to be inverted by it. Its band edges weren't searched for again with spin–orbit coupling, so its gap with that may be too wide.", "Without a U, the gap in r²SCAN of a compound with moments on an open d shell can be several times too narrow.", "Spin–orbit coupling takes its largest spin moment from 0.45 to 0.27 μB, as VASP has it in r²SCAN."]}, "run_times": {"relaxation_and_ground_state": ["The learned potential PET-OMat, first guess at the structure, which DFT may not use (20 atoms): 10 s on 4 vCPUs (AMD EPYC).", "Our DFT code, r²SCAN single point, 2 runs (20 atoms): 15 s (72 k-points, light settings) and 24 s (36 k-points, spin-polarised) on 4 vCPUs (AMD EPYC).", "Our DFT code, r²SCAN single point, 16 runs (spin-polarised): from 9 s (20 atoms, 72 k-points, light settings) to 2.6 min (80 atoms, 32 k-points, light settings) on 16 vCPUs, summing to 8.5 min.", "Our DFT code, r²SCAN relaxation (20 atoms, 168 k-points, spin-polarised, 8 steps): 50 s on 16 vCPUs (AMD EPYC).", "Our DFT code, r²SCAN single point with band energies, 3 runs (40 atoms, 80 k-points, spin-polarised): from 46 s (bands at 38 k-points) to 90 s (bands at 112 k-points) on 16 vCPUs (AMD EPYC), summing to 3.3 min."]}}